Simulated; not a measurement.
{"subject": "AlN with Si on 2.78% of the Al sites (1.3×10²¹ cm⁻³)", "series": ["Dopants on 2.78% of the Al sites of AlN (1.3×10²¹ cm⁻³)", "Si on Al in AlN"], "host": {"name": "AlN", "space_group": "P6_3mc", "conventional_vectors_ang": {"a": [3.107, 0.0, 0.0], "b": [-1.554, 2.691, 0.0], "c": [0.0, 0.0, 4.979]}, "about": "Its lattice was relaxed beforehand in our DFT code, with r²SCAN.", "conduction_edge_at": "Γ", "valence_edge_at": "Γ"}, "cell": {"about": "One neutral dopant in a periodic cell with the undoped lattice, so the dopants form an ordered array, all of them substitutional, with no pairs, clusters or compensating defects. It doesn't show whether so much can be dissolved, or how much of it would be active in a real sample. In particular, one neutral dopant can't form a negative DX centre by taking another's electron.", "formula": "Al35N36Si", "nearest_dopants_apart_ang": 9.3, "vectors_ang": [[4.661, -8.072, 0.0], [-9.321, 0.0, 0.0], [0.0, 0.0, -9.958]]}, "structure": {"method": "r²SCAN in VASP 6.6.1 (our patched build), on a k-mesh of 3×3×3, through Γ, with our own optimiser. PBEsol first relaxed 6 starts with no symmetry in a cell of 72 atoms: the dopant on its site, with its neighbours moved out or in, with a bond broken in either of two ways, and shaken. r²SCAN then relaxed the lowest few there, each with the symmetry that it nearly had, and the best once more with no symmetry and a bond stretched. A form with less symmetry is taken only if it's lower by about 0.03 eV. In r²SCAN, a dopant whose valence differs from the replaced atom's began with a moment, and unless one is given lost it, or was lower without it. A hybrid's own relaxation, which wasn't run, might trap a carrier that this leaves free.", "site": "Al site, beside 4 N", "point_group": "m", "keeps_the_site's_symmetry": false, "dopant's_move_ang": 0.21, "bonds_ang": ["N 1.806", "N 1.806", "N 1.810", "N 1.924"], "moment_bohr_magnetons": 1.0, "the_replaced_atom's_bonds_ang": ["N 1.888", "N 1.888", "N 1.888", "N 1.900"], "atoms_near_the_dopant_ang": ["Si 0.000 0.000 0.000", "N 1.549 -0.618 -0.694", "N -1.549 -0.618 -0.694", "N 0.000 0.224 1.796", "N 0.000 1.831 -0.592", "Al 1.459 -2.441 -0.031", "Al -1.459 -2.441 -0.031", "Al 1.560 -0.705 2.423", "Al -1.560 -0.705 2.423", "Al 1.560 -0.683 -2.593", "Al -1.560 -0.683 -2.593", "Al -3.122 0.222 -0.074", "Al 3.122 0.222 -0.074", "Al 0.000 2.020 2.420", "N 0.000 0.194 -3.170", "Al 0.000 1.957 -2.523", "Al -1.557 2.871 -0.061", "Al 1.557 2.871 -0.061", "N 1.565 -2.496 1.868", "N -1.565 -2.496 1.868", "N 0.000 -3.426 -0.699", "N -3.104 0.202 1.825", "N 3.104 0.202 1.825", "N -3.115 1.998 -0.658", "N 3.115 1.998 -0.658", "N -1.555 2.892 1.834", "N 1.555 2.892 1.834", "Al 0.000 -3.382 2.435"], "other_forms": [{"energy_over_it_eV": 0.15, "site": "Al site, beside 4 N", "point_group": "3m", "keeps_the_site's_symmetry": true, "dopant's_move_ang": 0.01, "bonds_ang": ["N 1.782", "N 1.782", "N 1.782", "N 1.785"]}], "notes": ["Another site or form lies close, and the other methods might prefer it."]}, "lattice_strain": {"method": "r²SCAN in VASP 6.6.1 (our patched build): the doped cell's stress, less the undoped cell's and corrected for the plane waves' cutoff and the forces left on its atoms, over the host's stiffness. This is the strain that would free the cell, to first order, averaged over the dopant's orientations. It includes the free carriers' own effect. The bands below are at the undoped lattice, and the gap's further change is the undoped host's under this strain, in r²SCAN.", "known_error": "Against measured lattices, for 17 dopants in Si, Ge, diamond, GaAs, GaSb and two oxides, the median error in the strain over the dopants' density was 0.25 Å³, or 9%, with every sign right, which passed our check. In those oxides, Nb's in SrTiO₃ was 1% too large, and Sn's in In₂O₃ 37% too small. It has no layered host.", "mean_linear_strain_percent": -0.051, "by_axis_percent": {"across c": -0.198, "along c": 0.242}, "linear_strain_over_the_dopants'_density_ang3": -0.38, "gap's_further_change_eV": 0.037}, "bands": {"method": "Each method is a self-consistent run in VASP 6.6.1 (our patched build) on the structure above, with a Gaussian smearing of 0.08 eV and no spin–orbit coupling. Our own script unfolds its orbitals by projecting them on the host's Bloch states. A doped cell's band edge is where most of the weight of the host's edge state has gone, so the dopant's own states may lie in the gap beyond it. Where the dopant splits degenerate states, an edge or valley is the mean of those that fold onto one k-point of the cell. Changes are from the same cell with no dopant, and an edge's own shift is against the mean potential at the cores of the host's atoms beyond the dopant's neighbours. A share on an atom is that of the weight within all the atoms' spheres. Carriers count as free where over half of their orbital (or 35%, if that gives a whole number of them) lies on the host's few states nearest the edge, or nearly all on its nearest dozen, and the edge itself holds some. Two filled orbitals that share one such state evenly count as one. The plane waves reach 430 eV, with the PAW files Al_GW, N_GW and Si_GW. The array folds host states near the conduction edge onto each other, and the dopant's self-consistent potential mixes them. The scattering potential is the root-mean-square matrix element between those that first become nearly level, about 0.80 eV from the edge and 0.63 Å⁻¹ apart, times the cell's volume. Where a second band is nearly level at the same wavevector, the mean includes the element with it too, which may be zero by symmetry. In the Born approximation the rate of scattering between them goes as its square. It isn't a mobility, and says nothing of scattering between other states. It's left out where the dopant mixes them strongly with further levels. Levels are from the doped cell's valence edge, and their ranges are over the k-points that were run. The dopant's own are the states with over a quarter of their weight on it, within the energies that were looked at. For these levels, an edge that isn't well defined is taken as the undoped cell's, aligned by the potential at the cores, or, in a cell with no free carriers or partly filled band, as its lowest empty level, if that is higher.", "known_error": "Which of a dopant's carriers are bound, and its own levels, weren't checked against measurements, and one dopant in a cell can't be a mixture of charge states. Mo on 6.25% of In₂O₃'s In sites has no free electrons here in HSE06, though measured Mo-doped films have 2 to 5×10²⁰ cm⁻³. In our tests on F in ZnO and Al in Si, a cutoff of 620 eV with finer grids moved the meta-GGAs' change of gap, Fermi level and mass by at most 1%. For Al in 54 atoms of Si, a finer k-mesh moved HSE06's by 3%, 1% and under 1%. The array's shape matters. For 147 dopants in two shapes of cell, scaled to one concentration, r²SCAN's change of gap differed by a median of 0.012 eV (28% of it), and for one in ten by over 0.04 eV, or more than its own size.", "HSE06, a screened hybrid": {"k_mesh": "2×2×2, shifted off Γ", "spin": "It was started with a moment, and the array's moments are all parallel. An edge's level is the two spins' mean.", "outcome": "It gives no free carriers.", "moment_bohr_magnetons": {"cell": 1.0, "in_the_dopant's_sphere": 0.11, "in_its_neighbours'": 0.13}, "undoped_gap_eV": 5.582, "gap_change_eV": 0.011, "conduction_edge": {"shift_eV": -0.017, "weight_kept_percent": 79, "on_the_dopant_percent": 3.4, "split_in_the_majority_spin_between": [{"shift_eV": -1.216, "weight_percent": 17}, {"shift_eV": 0.037, "weight_percent": 79}], "minority_spin_over_majority_eV": -0.107}, "valence_edge": {"shift_eV": -0.028, "weight_kept_percent": 98, "on_the_dopant_percent": 0.3, "minority_spin_over_majority_eV": 0.011}, "gap_between_the_cell's_filled_and_empty_bands_at_the_k_points_run_eV": 0.908, "conduction_band_at_the_level_that_one_electron_for_each_dopant_would_reach": {"slope_over_the_undoped_band's": 0.96, "at_each_pair_of_k_points": [0.99, 0.99, 0.98, 0.93], "with_only_the_seven_nearest_put_down_to_the_array": 0.93, "with_the_array's_own_slowing": 0.84, "weight_kept_percent": 88, "on_the_dopant_percent": 5.5, "mostly_in_its_shell": "s", "on_the_replaced_atom_when_undoped_percent": 1.8}, "scattering_potential_for_electrons_eV_ang3": 44.0, "impurity_bands_in_the_gap": [{"spin": "majority", "mean_eV": 4.57, "range_eV": [4.4, 4.63], "filled_percent": 100, "on_the_dopant_percent": 20, "on_its_neighbours_percent": 30, "can_hold_electrons": 1}], "energies_looked_at_eV": [-1.2, 8.1], "notes": ["The cell's own gap is narrower than that between these edges, since other states lie between them."]}, "r²SCAN, a meta-GGA": {"k_mesh": "3×3×3, through Γ", "spin": "It was started with a moment, and the array's moments are all parallel. An edge's level is the two spins' mean.", "outcome": "It gives no free carriers.", "moment_bohr_magnetons": {"cell": 1.0, "in_the_dopant's_sphere": 0.1, "in_its_neighbours'": 0.14}, "undoped_gap_eV": 4.882, "conduction_edge": {"note": "It isn't well defined, since the dopant spreads its weight over levels that lie well apart.", "split_in_the_majority_spin_between": [{"shift_eV": -0.853, "weight_percent": 23}, {"shift_eV": 0.053, "weight_percent": 73}]}, "valence_edge": {"shift_eV": -0.026, "weight_kept_percent": 98, "on_the_dopant_percent": 0.2, "minority_spin_over_majority_eV": 0.01}, "gap_between_the_cell's_filled_and_empty_bands_at_the_k_points_run_eV": 0.506, "conduction_band_at_the_level_that_one_electron_for_each_dopant_would_reach": {"slope_over_the_undoped_band's": 0.96, "at_each_pair_of_k_points": [0.99, 0.99, 0.98, 0.93], "with_only_the_seven_nearest_put_down_to_the_array": 0.93, "with_the_array's_own_slowing": 0.84, "weight_kept_percent": 86, "on_the_dopant_percent": 5.8, "mostly_in_its_shell": "s", "on_the_replaced_atom_when_undoped_percent": 1.8}, "impurity_bands_in_the_gap": [{"spin": "majority", "mean_eV": 4.24, "range_eV": [4.05, 4.33], "filled_percent": 100, "on_the_dopant_percent": 20, "on_its_neighbours_percent": 30, "can_hold_electrons": 1}], "energies_looked_at_eV": [-1.2, 7.3]}, "TASK, a meta-GGA made for band gaps": {"k_mesh": "3×3×3, through Γ", "spin": "It was started with a moment, and the array's moments are all parallel. An edge's level is the two spins' mean.", "outcome": "It gives no free carriers.", "moment_bohr_magnetons": {"cell": 1.0, "in_the_dopant's_sphere": 0.12, "in_its_neighbours'": 0.12}, "undoped_gap_eV": 5.876, "gap_change_eV": -0.012, "conduction_edge": {"shift_eV": -0.036, "weight_kept_percent": 81, "on_the_dopant_percent": 3.5, "split_in_the_majority_spin_between": [{"shift_eV": -1.348, "weight_percent": 14}, {"shift_eV": 0.011, "weight_percent": 81}], "minority_spin_over_majority_eV": -0.093}, "valence_edge": {"shift_eV": -0.024, "weight_kept_percent": 98, "on_the_dopant_percent": 0.2, "minority_spin_over_majority_eV": 0.01}, "gap_between_the_cell's_filled_and_empty_bands_at_the_k_points_run_eV": 1.042, "conduction_band_at_the_level_that_one_electron_for_each_dopant_would_reach": {"slope_over_the_undoped_band's": 0.95, "at_each_pair_of_k_points": [0.97, 0.97, 0.96, 0.92], "with_only_the_seven_nearest_put_down_to_the_array": 0.91, "with_the_array's_own_slowing": 0.8, "weight_kept_percent": 84, "on_the_dopant_percent": 7.3, "mostly_in_its_shell": "s", "on_the_replaced_atom_when_undoped_percent": 1.8}, "scattering_potential_for_electrons_eV_ang3": 47.0, "impurity_bands_in_the_gap": [{"spin": "majority", "mean_eV": 4.7, "range_eV": [4.55, 4.78], "filled_percent": 100, "on_the_dopant_percent": 21, "on_its_neighbours_percent": 32, "can_hold_electrons": 1}], "energies_looked_at_eV": [-1.2, 8.4], "notes": ["The cell's own gap is narrower than that between these edges, since other states lie between them."]}, "LAK, a meta-GGA made for gaps and bonding": {"k_mesh": "3×3×3, through Γ", "spin": "It was started with a moment, and the array's moments are all parallel. An edge's level is the two spins' mean.", "outcome": "It gives no free carriers.", "moment_bohr_magnetons": {"cell": 1.0, "in_the_dopant's_sphere": 0.11, "in_its_neighbours'": 0.13}, "undoped_gap_eV": 5.365, "gap_change_eV": 0.002, "conduction_edge": {"shift_eV": -0.023, "weight_kept_percent": 79, "on_the_dopant_percent": 3.7, "split_in_the_majority_spin_between": [{"shift_eV": -1.195, "weight_percent": 16}, {"shift_eV": 0.024, "weight_percent": 79}], "minority_spin_over_majority_eV": -0.094}, "valence_edge": {"shift_eV": -0.025, "weight_kept_percent": 97, "on_the_dopant_percent": 0.2, "minority_spin_over_majority_eV": 0.008}, "gap_between_the_cell's_filled_and_empty_bands_at_the_k_points_run_eV": 0.889, "conduction_band_at_the_level_that_one_electron_for_each_dopant_would_reach": {"slope_over_the_undoped_band's": 0.96, "at_each_pair_of_k_points": [0.99, 0.99, 0.98, 0.93], "with_only_the_seven_nearest_put_down_to_the_array": 0.93, "with_the_array's_own_slowing": 0.83, "weight_kept_percent": 87, "on_the_dopant_percent": 6.0, "mostly_in_its_shell": "s", "on_the_replaced_atom_when_undoped_percent": 1.9}, "scattering_potential_for_electrons_eV_ang3": 46.0, "impurity_bands_in_the_gap": [{"spin": "majority", "mean_eV": 4.35, "range_eV": [4.19, 4.43], "filled_percent": 100, "on_the_dopant_percent": 20, "on_its_neighbours_percent": 31, "can_hold_electrons": 1}], "energies_looked_at_eV": [-1.2, 7.8], "notes": ["The cell's own gap is narrower than that between these edges, since other states lie between them."]}, "agreement": "The methods agree on the number of free carriers. At the undoped lattice the gap widens in HSE06, and narrows in TASK, and changes by no more than 0.01 eV in LAK."}, "run_times": ["PBEsol relaxation of a doped cell in VASP, 6 runs (72 atoms): 135 to 221 s each on 8 vCPUs (AMD EPYC, Intel Xeon).", "r²SCAN relaxation of a doped cell in VASP, 3 runs (72 atoms): 286 to 2,501 s each on 32 vCPUs (AMD EPYC, Intel Xeon).", "r²SCAN bands of the doped cell in VASP (72 atoms): 566 s on 32 vCPUs (AMD EPYC).", "r²SCAN bands of the undoped cell in VASP (72 atoms): 292 s on 32 vCPUs (Intel Xeon).", "TASK bands of the doped cell in VASP (72 atoms): 611 s on 32 vCPUs (AMD EPYC).", "TASK bands of the undoped cell in VASP (72 atoms): 368 s on 32 vCPUs (Intel Xeon).", "LAK bands of the doped cell in VASP (72 atoms): 789 s on 32 vCPUs (AMD EPYC).", "LAK bands of the undoped cell in VASP (72 atoms): 256 s on 32 vCPUs (AMD EPYC).", "HSE06 bands of the doped cell in VASP (72 atoms): 3,712 s on 32 vCPUs (AMD EPYC).", "HSE06 bands of the undoped cell in VASP (72 atoms): 1,860 s on 32 vCPUs (AMD EPYC).", "r²SCAN stress of the doped cell in VASP (72 atoms): 1,011 s on 16 vCPUs (Intel Xeon).", "r²SCAN stress of the undoped cell in VASP (72 atoms): 214 s on 16 vCPUs (AMD EPYC)."]}